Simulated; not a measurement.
{"formula": "Rb3NaPb2F9", "space_group": "P-3m1", "property": "magnetic ground state among collinear orders", "method": {"name": "r²SCAN", "program": "dft", "known_error": "On oxides and halides that come out as metals without a U in our tests, it told rightly whether a magnet has a net moment or is an antiferromagnet in 25 of 44, and gave moments to 32 of 38 that have no magnetic order. Its competing phases and elements may have used any of our builds. Put on one zero, their energies agreed within 0.13 meV per atom in nine of ten, but about one magnetic run in fifty ended in another state."}, "notes": ["The values leave out spin–orbit coupling."], "caution": "Some of these results are doubtful; see the notes after them.", "values": {"magnetic_order": "none", "kind_of_order_is_decided_in_this_method": true, "net_moment_μB_per_formula_unit": 0.0}, "structure": {"cell": {"a": 6.425, "c": 8.034}, "sites": [["Rb", "1a", 0, 0, 0], ["Rb", "2d", "1/3", "2/3", 0.3573], ["Na", "1b", 0, 0, 0.5], ["Pb", "2d", "1/3", "2/3", 0.8213], ["F", "3e", 0.5, 0, 0], ["F", "6i", 0.168, 0.832, 0.659]], "relaxed_in": "r²SCAN", "starting_structure": "a calculated one from the Alexandria database"}, "ground_state": {"method": "r²SCAN", "program": "dft", "energy_above_hull_meV_per_atom": 60}, "notes_on_the_results": {"notes": ["No moments survive from a start with parallel spins.", "The ground state's Fermi level lies about 0.5 eV below a gap of about 4.4 eV, with 1 hole between them for every 15 atoms.", "In our runs, under 1% of the halogen-rich crystals that began from a measured structure were metals without moments. So the real crystal may distort, split its valences or take moments, and have a gap, though HSE06 seldom opened one in such a metal's own structure."]}}